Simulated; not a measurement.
{"formula": "MgGaAlO4", "space_group": "P4_122", "property": "piezoelectric response", "method": {"name": "r²SCAN, from the Berry phases and stresses of strained cells, the Born charges and the vibrations at Γ, at 0 K", "program": "dft", "known_error": "In our tests of r²SCAN on three crystals like wurtzite, d₃₃ was 2 to 20% from the measured one, and a soft crystal's coefficients, or those whose electrons' and atoms' parts largely cancel, can be much further off."}, "notes": ["The coefficients are the independent ones of one domain, in Voigt's notation, with x along a and y in the plane of a and b. e is for a held strain, and d for a free crystal. Both change sign in the inverted crystal.", "The remaining notes are on the crystal's structure and ground state.", "The gap in r²SCAN is typically 20 to 30% too narrow, by our tests."], "caution": "Some of these results are doubtful; see the notes after them.", "values": {"largest_longitudinal_e_C_per_m2": 0.0, "largest_longitudinal_d_pC_per_N": 0.0, "largest_shear_d_pC_per_N": 0.1, "size_of_hydrostatic_d_pC_per_N": 0.0, "largest_longitudinal_g_mV_m_per_N": 0.0, "largest_thickness_coupling_k2_percent": 0.0, "largest_shear_thickness_coupling_k2_percent": 0.0, "largest_clamped_film_e31f_C_per_m2": 0.01, "largest_harvesting_figure_GPa": 0.0, "e_C_per_m2": {"e14": -0.01}, "d_pC_per_N": {"d14": -0.1}, "elastic_constants_GPa": {"C11": 375, "C12": 91.3, "C13": 149, "C33": 316, "C44": 143, "C66": 84.0}}, "structure": {"cell": {"a": 5.774, "c": 8.158}, "sites": [["Mg", "4a", 0, 0.2442, 0], ["Ga", "4b", 0.5, 0.2418, 0], ["Al", "4c", 0.2535, 0.2535, 0.375], ["O", "8d", 0.0036, 0.2579, 0.7477], ["O", "8d", 0.2579, 0.4927, 0.9932]], "relaxed_in": "r²SCAN", "starting_structure": "a calculated one from the Open Quantum Materials Database"}, "ground_state": {"method": "r²SCAN", "program": "dft", "energy_above_hull_meV_per_atom": 55, "magnetic_order": "none"}, "notes_on_the_results": {"notes": ["Its symmetry allows a shear response alone, and no longitudinal one. Of e₁₄, 0.00 comes from the electrons with the atoms held, and −0.01 from the atoms' shifts.", "A plate's most nearly longitudinal thickness vibration has a coupling k² of under 0.1%, however the plate is cut. A shear thickness vibration's k² is under 0.1% in any cut.", "In a film that its substrate holds in the plane, the transverse coefficient e₃₁,f, which is the charge on its faces for a stretch in the plane, is up to 0.01 C/m² in size, with the film's normal along (x, y, z) = (0.37, 0.92, 0.09). The harvesting figure e₃₁,f²/ε is under 0.1 GPa.", "The largest shear coefficient of any cut is 0.1 pC/N in size, with the field along any direction normal to c, and the shear in the plane normal to the field. The crystal isn't polar, so an equal pressure on all sides gives no polarisation.", "No total e here reaches 0.1 C/m², and two programs' values can differ by 0.02 C/m², so e and the figures that follow from it are rough.", "The remaining notes are on the crystal's structure and ground state.", "The crystal lies 55 meV per atom above another structure of this formula, one from OQMD in space group P4_122 too but with its atoms arranged differently."]}, "run_times": {"this_property": ["r²SCAN DFPT Γ-point phonons, permittivity and Born charges with their ground state (28 atoms, 36 k-points, further k-points of its own for the field's response): 87 s on 16 vCPUs (Intel Xeon).", "r²SCAN single point with Berry-phase polarisation, 3 runs (28 atoms, 75 k-points): 12 to 17 s each on 4 vCPUs (AMD EPYC), summing to 45 s.", "r²SCAN single point with Berry-phase polarisation, 2 runs (28 atoms, 75 k-points): 5 to 14 s each on 16 vCPUs.", "Together these used 31 vCPU-minutes."]}}